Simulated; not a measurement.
{"formula": "Ba2Pd4As3P", "space_group": "P-4m2", "property": "optical response and colour of a metal", "method": {"name": "r²SCAN", "program": "dft", "known_error": "In our tests on 21 metals, its reflectance near 633 nm missed the measured one by 4 percentage points in the median, but by 19 to 28 in copper, TiN and AuAl₂, and in an earlier test by 38 in VN."}, "notes": ["The spectrum is that of independent particles, without local fields or spin–orbit coupling. The free electrons' damping isn't calculated, but taken as 0.1 eV. The transitions between bands are smeared by 0.1 eV, and their lifetimes, which would smooth peaks and dips, are left out.", "A reflectance is a flat surface's at normal incidence, and the colour is that of its mirror reflection in daylight. They and ε are means over polarisations. The film is free-standing and has that mean ε, and the sunlight is AM1.5G. The sphere is far smaller than the wavelength, and a value for a range is a mean over photon energy. The dip is the lowest clear local minimum from 390 to 750 nm, and its place is only rough.", "The lowest plasmon is taken as the first energy at which ε₁ rises through zero with an ε₂ under 2, or under 5 if that zero is sharp. The strongest peak of energy loss can lie far higher. Over 8 eV ε₁ often grazes zero, so the plasmon can be many eV wide, and another zero could have counted. Its energy hasn't been tested against measurement."], "values": {"unscreened_plasma_energy_of_free_electrons_eV": 3.94, "least_unscreened_plasma_energy_over_polarisations_eV": 1.33, "polarisation_of_plasmon_and_onset": "across c", "lowest_plasmon_eV": 12.68, "interband_onset_eV": null, "reflectance_percent": {"450 nm": 22, "550 nm": 46, "633 nm": 57, "650 nm": 59}, "permittivity_at_633_nm": {"ε1": -5.3, "ε2": 7.5}, "dip_in_reflectance": {"wavelength_nm": 470, "reflectance_percent": 21}, "interband_ε2": {"0.5 eV": 47, "0.75 eV": 30, "1 eV": 33, "1.25 eV": 23, "1.5 eV": 13, "2 eV": 7.0, "3 eV": 5.6, "5 eV": 7.1}, "plasmonic_quality_−ε1/ε2_at_633_nm": 0.71, "colour_CIELAB": {"L*": 73, "a*": 5, "b*": 30, "C*": 31}, "sunlight_absorbed_by_an_opaque_piece_percent": 43, "daylight_through_a_10_nm_film_percent": 56, "width_of_hyperbolic_range_eV": 0.0, "absorption_of_a_small_sphere_in_water_um2_per_um3": {"400 to 700 nm": 29, "700 to 1350 nm": 6.8}, "mean_interband_ε2_from_800_to_2500_nm": 27}, "structure": {"cell": {"a": 4.523, "c": 10.165}, "sites": [["Ba", "2g", 0, 0.5, 0.2545], ["Pd", "1a", 0, 0, 0], ["Pd", "1b", 0.5, 0.5, 0], ["Pd", "2g", 0, 0.5, 0.6064], ["As", "1c", 0.5, 0.5, 0.5], ["As", "2g", 0, 0.5, 0.874], ["P", "1d", 0, 0, 0.5]], "relaxed_in": "r²SCAN", "starting_structure": "a calculated one from the Alexandria database"}, "ground_state": {"method": "r²SCAN", "program": "dft", "energy_above_hull_meV_per_atom": 34, "magnetic_order": "none"}, "notes_on_the_results": {"notes": ["The free electrons' plasma energy is 3.94 eV (4.7 across c and 1.3 along c). The plasmon is given for light polarised across c, where the crystal conducts best. That polarisation's ε₁ first rises through zero at 2.47 eV, but with an ε₂ of 4.4 that is too damped to count as a plasmon. With such a loss a zero counts only if its width is under a fifth of its energy, and this one's width is 0.66 eV. The lowest zero that is sharp, or has little loss, is the plasmon at 12.68 eV. By axis, the lowest plasmons are: none under 8 eV (a zero at 2.47 eV is too damped) across c and 2.51 eV along c.", "Up to 8 eV, the mean ε₂ of the transitions between bands has local peaks of 8.4 at 3.5 eV and 6.9 at 7.5 eV. For light polarised across c, the ε₂ of the transitions between bands is already over 1 at 0.3 eV, the lowest energy that is looked at, so no onset is given. A clear window, in which it stays under 1 just above the plasmon, is looked for only where the plasmon lies under 5 eV.", "At 633 nm, depending on the polarisation, it reflects 56% across c and 60% along c, a contrast of 4 points.", "Between 0.5 and 5 eV, a small sphere of it in water absorbs with its most prominent peak at 2.36 eV, where its cross-section for each volume is 47 μm² per μm³ and ε is −1.8 + 4.4i for the polarisation that absorbs most. The sphere's plasmon needs ε₁ near −3.5 and a small ε₂.", "From 0.3 eV, the lowest energy that is looked at, to 0.92 eV, ε₁ is negative for one polarisation and positive for another, and that is the widest of several such stretches. But to count as hyperbolic it has to be larger in size than ε₂ in both, and no such range is 0.05 eV wide. Within that stretch it comes nearest at 0.30 eV, where ε is −267 + 184i across c and 38 + 98i along c."]}, "run_times": {"this_property": ["r²SCAN single point with independent-particle optics (10 atoms, 294 k-points, 147-point k-mesh for the optics, 163 bands, k·p interpolation between the k-points): 73 s on 4 vCPUs (AMD EPYC)."]}}